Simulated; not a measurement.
{"formula": "SrAcNpN4", "space_group": "I4mm", "property": "Mössbauer parameters", "of": {"nucleus": "237Np"}, "method": {"name": "r²SCAN", "program": "dft", "known_error": "In our tests its isomer shifts missed 6 measured ones by 6 mm/s on average, of a range of 92."}, "notes": ["The parameters are for atoms at rest. They are calculated with harder PAW data than usual. Velocities are for the γ ray of 59.54 keV. The coupling is eQVzz, for the ground level's tabulated quadrupole moment Q of +3886 mb (Stone, IAEA, INDC(NDS)-0833, 2021).", "The isomer shift is against NpAl₂, from the density at the nucleus by a straight line that is fitted to the measured shifts of 6 sites. So few sites, of which only one is in a metal, make the known error itself unsure. The one of Np(VI) was missed by 16 mm/s when it was left out of the fit. We haven't compared this nucleus's calculated couplings with measured ones.", "Spin–orbit coupling is left out, which can move the gradients at and beside Np. In our tests it moved some heavy elements' by next to nothing, and Bi's in Bi₂Se₃ by over half.", "The remaining notes are on the crystal's structure and ground state.", "With spin–orbit coupling a gap in r²SCAN is usually too narrow, so it needn't be nearer the real one than the gap without."], "structure": {"cell": {"a": 4.246, "c": 13.014}, "sites": [["Sr", "2a", 0, 0, 0], ["Ac", "2a", 0, 0, 0.2921], ["Np", "2a", 0, 0, 0.6424], ["N", "2a", 0, 0, 0.4876], ["N", "2a", 0, 0, 0.8011], ["N", "4b", 0, 0.5, 0.1488]], "relaxed_in": "r²SCAN", "starting_structure": "a calculated one from the Alexandria database"}, "values": {"sites": {"Np": {"isomer_shift_mm_per_s": -74, "quadrupole_coupling_mm_per_s": null}}}, "ground_state": {"method": "r²SCAN", "program": "dft", "energy_above_hull_meV_per_atom": 78, "magnetic_order": "none"}, "notes_on_the_results": {"notes": ["At Np the calculation gives a quadrupole coupling eQVzz of +65.37 mm/s, from Vzz = +33.4 along c (towards a neighbouring N) and η = 0, with Vzz in 10²¹ V/m².", "No quadrupole coupling is given as a value, since the f shell may be partly filled, and this calculation can't be relied on for which of its orbitals are filled.", "The remaining notes are on the crystal's structure and ground state.", "At its size, the gap in r²SCAN is typically 20 to 40% too narrow, by our tests, and can be under half the real one.", "Spin–orbit coupling takes the ground state's density of states at the Fermi level from 0.00 to 0.15 per eV per atom."]}, "run_times": {"this_property": ["r²SCAN single point with electric field gradients (7 atoms, 288 k-points, 800 eV cutoff): 72 s on 4 vCPUs (Intel Xeon)."]}}